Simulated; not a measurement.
{"formula": "HgPuO2(TeO3)2", "space_group": "C2/m", "property": "one free layer's structure and bands, and the energy to peel it off the crystal", "method": {"name": "r²SCAN+rVV10, with HSE06 for the gap that is marked so", "program": "dft", "known_error": "Layers with moments or a Hubbard U are all but untested against measurement, and in our tests of r²SCAN+rVV10 on others its exfoliation energies lay within the wide scatter of measurements for three crystals and 35% under the one measurement for a fourth, the gaps of 11 monolayers were on average a fifth narrower than tunnelling spectra give on a substrate (which itself narrows them), and the ionisation energies of three dichalcogenides were within 0.15 eV of the usual values on a substrate, so that with the narrow gaps their affinities came out 0.4 to 0.6 eV too large, while wide-gap BN's ionisation energy was 1.5 eV too small. Those tests were all without HSE06."}, "notes": ["The gap is called direct or indirect in the zone of the layer's magnetic cell.", "The f electrons may fill other orbitals in each run in HSE06 or with spin–orbit coupling, which isn't checked, so those gaps are less sure.", "The layer's other figures leave out spin–orbit coupling.", "The free layer keeps the order of spins that it has within the crystal, and no other was tried.", "The shortest contact between the crystal's layers is Te–O.", "The layer was relaxed with about 14 Å of vacuum between its images, keeping its symmetry, and wasn't tested for distortions or unstable vibrations. Its cell is converged to about 0.3% by its stress, with any steps made between relaxations in fixed cells.", "The space group and the ground state are the bulk crystal's, as are the sizes of the errors in the later notes, though their warnings about the method hold for the layer too.", "The remaining notes are on the crystal's structure and ground state.", "A partly filled 5f shell has several states in r²SCAN, and a calculation can end in one that is up to 0.1 eV per atom above the lowest, with another gap and another ranking of the magnetic orders.", "r²SCAN puts the filled 5f levels of plutonium too high and the empty ones too low, so the real gap may be much wider than r²SCAN's, as it was by 1.5 to 2 eV in our tests of three dioxides.", "With spin–orbit coupling a gap in r²SCAN+rVV10 is usually too narrow, so it needn't be nearer the real one than the gap without.", "r²SCAN+rVV10 can choose the wrong magnetic order, or give one to a crystal that really has none."], "caution": "Some of these results are doubtful; see the notes after them.", "values": {"exfoliation_energy_meV_per_Å2": 40.4, "exfoliation_energy_meV_per_atom": 108, "layer_band_gap_eV": 1.67, "layer_gap_is_direct": false, "layer_least_direct_gap_eV": 1.82, "layer_valence_top_at": "Γ", "layer_conduction_bottom_at": "S", "layer_band_gap_hse06_eV": 3.13, "layer_band_gap_with_spin_orbit_eV": 1.52, "layer_ionisation_energy_eV": 5.58, "layer_electron_affinity_eV": 3.91, "layer_magnetic_order": "antiferromagnetic", "layer_thickness_between_outermost_nuclei_Å": 4.76, "layer_strain_when_freed_percent": {"least": -4.6, "greatest": 3.8}, "layer_spacing_in_the_crystal_Å": 5.84, "shortest_contact_between_layers_Å": 2.95}, "structure": {"free_layer": {"layer_group_in_its_standard_setting": "p2/m11", "cell": {"a": 6.138, "b": 10.377, "gamma": 90.0}, "columns": ["element", "x", "y", "height_Å", "moment_within_its_sphere_μB"], "atoms": [["Hg", 0.0, 0.25, 0.0, 0.0], ["Hg", 0.0, 0.75, 0.0, 0.0], ["Pu", 0.5, 0.0, 0.0, -1.63], ["Pu", 0.5, 0.5, 0.0, 1.63], ["Te", 0.0, 0.0043, -2.382, 0.0], ["Te", 0.0, 0.5043, -2.382, 0.0], ["Te", 0.0, 0.4957, 2.382, 0.0], ["Te", 0.0, 0.9957, 2.382, 0.0], ["O", 0.0, 0.3303, -1.915, 0.0], ["O", 0.0, 0.8303, -1.915, 0.0], ["O", 0.2243, 0.0717, -1.343, 0.01], ["O", 0.2243, 0.5717, -1.343, -0.01], ["O", 0.7757, 0.0717, -1.343, 0.01], ["O", 0.7757, 0.5717, -1.343, -0.01], ["O", 0.5, 0.3557, -0.904, -0.1], ["O", 0.5, 0.8557, -0.904, 0.1], ["O", 0.5, 0.1443, 0.904, 0.1], ["O", 0.5, 0.6443, 0.904, -0.1], ["O", 0.2243, 0.4283, 1.343, -0.01], ["O", 0.2243, 0.9283, 1.343, 0.01], ["O", 0.7757, 0.4283, 1.343, -0.01], ["O", 0.7757, 0.9283, 1.343, 0.01], ["O", 0.0, 0.1697, 1.915, 0.0], ["O", 0.0, 0.6697, 1.915, 0.0]], "relaxed_in": "r²SCAN+rVV10"}, "bulk_crystal": {"cell": {"a": 12.564, "b": 5.912, "c": 5.436, "beta": 111.64}, "sites": [["Hg", "2a", 0, 0, 0], ["Pu", "2d", 0, 0.5, 0.5], ["Te", "4i", 0.2141, 0, 0.7028], ["O", "4i", 0.1612, 0, 0.9875], ["O", "4i", 0.4361, 0, 0.152], ["O", "8j", 0.1233, 0.2284, 0.4848]], "relaxed_in": "r²SCAN+rVV10", "starting_structure": "a calculated one from the Alexandria database"}}, "ground_state": {"method": "r²SCAN+rVV10", "program": "dft", "energy_above_hull_meV_per_atom": 66, "magnetic_order": "antiferromagnetic", "kind_of_order_is_decided_in_this_method": false}, "notes_on_the_results": {"notes": ["Where the edges lie is less sure than the gap, since other valleys may come close.", "In HSE06, by the DFT code, at the same positions and without spin–orbit coupling, the layer's gap is 3.13 eV. The crystal's gap in HSE06 is 2.89 eV.", "In the DFT code's r²SCAN+rVV10, the layer's gap is 1.52 eV with spin–orbit coupling and 1.67 eV without. The run with the coupling was started with the spins along the layer's normal.", "The cell given is the layer's magnetic one, with 2 times the area of its chemical cell.", "The layer keeps about the crystal's gap, which suggests that its f electrons fill the same orbitals. If they don't, the exfoliation energy may be far off.", "The remaining notes are on the crystal's structure and ground state.", "The ground state's moments on plutonium are the spins alone, without the orbital moments that spin–orbit coupling brings. The real moments on plutonium, and their order, may be quite different, or they may vanish.", "The magnetic order is undecided, since the lowest states are too close to rank with confidence.", "The gap depends on the order: in r²SCAN+rVV10 and on the same k-points, another state, with a net moment of 2.0 μB per formula unit, has a gap that is 0.07 eV narrower."]}, "run_times": {"this_property": ["r²SCAN+rVV10 single point, 5 runs (24 atoms, spin-polarised): from 28 s (60 k-points) to 94 s (12 k-points, cell with vacuum) on 16 vCPUs, summing to 5.0 min.", "r²SCAN+rVV10 relaxation in a fixed cell, 6 runs (24 atoms, 12 k-points, spin-polarised, cell with vacuum): from 3.8 min (4 steps) to 5.1 min (5 steps) on 16 vCPUs, summing to 27 min.", "r²SCAN+rVV10 single point with band energies, 5 runs (24 atoms, spin-polarised, cell with vacuum): from 1.9 min (6 k-points, bands at 15 k-points) to 2.6 min (12 k-points, bands at 46 k-points) on 16 vCPUs (Intel Xeon), summing to 12 min.", "HSE06 single point with band energies, 2 runs (24 atoms, 4 k-points, bands at 3 k-points, spin-polarised, cell with vacuum): 7.1 to 18 min each on 32 vCPUs.", "HSE06 single point with band energies, 2 runs (24 atoms, 24 k-points, bands at 1 k-point, spin-polarised): 7.2 to 8.2 min each on 16 vCPUs (Intel Xeon).", "PBEsol+U single point, 4 runs (24 atoms, spin-polarised): from 16 s (12 k-points) to 52 s (4 k-points, cell with vacuum) on 4 vCPUs (AMD EPYC), summing to 2.0 min.", "PBEsol+U single point, 2 runs (24 atoms, spin-polarised): 28 s (4 k-points, cell with vacuum) and 62 s (12 k-points) on 16 vCPUs.", "PBEsol+U search for the lowest filling of the orbitals, 2 runs (24 atoms, spin-polarised, light settings): 87 s (12 k-points) and 3.1 min (4 k-points, cell with vacuum) on 4 vCPUs (AMD EPYC).", "r²SCAN+rVV10+SOC single point with band energies, 2 runs (24 atoms, 6 k-points, cell with vacuum): 5.8 min (bands at 15 k-points) and 11 min (with a search for the band edges over many further k-points) on 16 vCPUs (AMD EPYC).", "Together these used 35 vCPU-hours."]}}